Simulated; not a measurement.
{"step": "Zn(C2H5)(acac)* → Zn(C2H5)* + acac*", "abbreviations": {"acac": "acetylacetonate, C5H7O2"}, "face": "Ir(111)", "about": "Part of a network of reactions for the thermal atomic layer deposition of Ir on itself. The slab was cut from the crystal at rev-vdW-DF2's lattice (a = 3.859 Å), and is 11.1 Å thick, with its lowest 67% of atoms held. In rev-vdW-DF2's tests of this slab with Cl, CO and an adatom, a finer k-mesh than the energies' moved an energy of adsorption by up to 0.02 eV (1.0%), a wider cell (where the site was the same) by 0.05 eV (2.3%), and more held layers by 0.06 eV (2.9%), where the percentages are of those energies' mean size.", "method": "Plane-wave PAW DFT in our DFT code. rev-vdW-DF2 made the structures and vibrations, from starts that learned potentials proposed, and r²SCAN+rVV10, optB88-vdW and RPBE are single points on those structures. optB88-vdW is close kin to rev-vdW-DF2, so their agreement shows little, and RPBE has no dispersion, so it binds large fragments too weakly. A star marks what is adsorbed. Each fragment is alone in its cell on a clean face, where a film that grows is crowded and rough. Energies are electronic, with no zero-point energy unless they say so. The slab is Ir150, with its lowest 100 atoms held, in a cell of 1.61 nm² by 30 Å, with a dipole correction. Its k-mesh is 2×2 shifted for structures and 3×3 shifted for energies, which are extrapolated from a Gaussian smearing of 0.2 eV. Each energy had a search for lower electronic states. rev-vdW-DF2's also tested for a magnet, and the other methods have spin only where it found one. Wavenumbers are with the slab held still, so by the reduced mass the stretch of a bond to one of its atoms is too low, by up to about half where that atom is much the lighter. Reactants and products are each at their lowest found, and apart, from runs that aren't among those timed here. Free molecules and solids were relaxed in rev-vdW-DF2 too, in cells and meshes of their own, and each method has one cutoff for them and the slab. Atoms count as bonded within 1.22 times the sum of their covalent radii plus 0.1 Å, and hollows of different stacking aren't told apart.", "search": "The learned potential PET-MAD began 32 scans, and refined the lowest, which it also tried at 24 other places. Another learned potential climbed from 32 copies of the lowest tops. DFT tried 4 of the lowest paths, and a lower one may exist. Moves between sites and conformers are taken to be faster than the step. One calculator jumped between all these structures, which is the likely cause of any warning on its trajectory's energy.", "known_errors": ["Against 15 barriers of small molecules on Ru, Rh, Ir and NiAl, derived from measurements (three are those of functionals that match molecular beams, one of them RPBE), the mean absolute error was 0.41 eV (46% of the mean size) in rev-vdW-DF2, 0.50 (55%) in r²SCAN+rVV10, 0.35 (39%) in optB88-vdW and 0.16 (18%) in RPBE. On average rev-vdW-DF2 put the 7 from the gas 0.56 eV (77%) too low, the 5 splittings on the surface 0.29 eV (31%) too low and the 3 recombinations 0.28 eV (22%) too high. In rev-vdW-DF2, 29 differences between them of over 0.2 eV (0.87 on average) were 58% off, and 86% had the right sign. So rev-vdW-DF2 missed our pass mark (0.2 eV and 25%, with differences under 50% off and 85% right in sign). RPBE met it. Trends between faces are barely tested. No measured case had a halogen, a precursor or a large ligand, or was on Mo or a silicide.", "In all 26 whole reactions that were checked against tabulated enthalpies (of metal halides, carbonyls and RuO₄), all four methods put the way from the gaseous precursor to the film too far uphill, by a mean 1.6 to 1.9 eV a molecule (47% to 57% of the mean size). Their spread doesn't show this error, and how it's shared among the steps is unknown.", "A random 162 steps were searched again on PET-MAD alone, about three times as hard and from another seed. In rev-vdW-DF2 its top was over 0.1 eV lower (about 14% of a typical barrier) in 24, and that much higher in 11. Only 10 of the lower ones were converged saddles that lead to the products, and those were at most 0.5 eV lower.", "As a test of the program alone, VASP made r²SCAN+rVV10 single points on the same structures for 1099 steps of smaller fragments without spin. Its barriers differed from our DFT code's by a mean 0.004 eV (0.6% of their mean size), and by at most 0.03."], "outcome": "The top is a saddle that was converged on DFT's forces, with a negative curvature along its mode. DFT relaxations from its two sides gave the structures before and after it. Those could stop at 0.05 eV/Å, so either may be a shelf and no true minimum.", "top_above_the_reactants_eV": {"rev-vdW-DF2": 0.57, "r²SCAN+rVV10": 0.79, "optB88-vdW": 0.47, "RPBE": 0.04, "range": "0.75 eV, 160% of their mean size (0.32 eV without RPBE)"}, "top_above_the_free_molecule_eV": {"rev-vdW-DF2": -1.99, "r²SCAN+rVV10": -2.51, "optB88-vdW": -2.05, "RPBE": 0.0, "range": "2.51 eV, 153% of their mean size (0.52 eV without RPBE)", "signs": "too near zero to tell"}, "reaction_energy_eV": {"rev-vdW-DF2": 0.16, "r²SCAN+rVV10": 0.41, "optB88-vdW": 0.16, "RPBE": -0.3, "range": "0.71 eV, 276% of their mean size (0.25 eV without RPBE)", "signs": "differ, but only by RPBE's"}, "rates": {"about": "By transition-state theory, at kT/h over the highest in free energy of the top and the two sides, with no tunnelling, diffusion or count of equivalent paths. Where two fragments meet, a constant is per site, and is to be multiplied by both coverages. The adsorbate's atoms vibrate harmonically on a rigid slab, with imaginary modes and those under 50 cm⁻¹ raised to that, which understates the entropy of what is loosely bound.", "°C": [200, 300, 400], "forward": {"rev-vdW-DF2_zero_point_change_to_the_top_eV": -0.02, "rev-vdW-DF2_prefactor_over_the_top_at_300_°C_per_s": "1.0e+15", "log10_rate_constant_per_s": {"rev-vdW-DF2": [9.0, 10.2, 11.0], "r²SCAN+rVV10": [6.7, 8.3, 9.4], "optB88-vdW": [10.1, 11.1, 11.7], "RPBE": [13.0, 13.1, 13.1], "range": [6.3, 4.8, 3.7], "range_without_RPBE": [3.4, 2.8, 2.3]}}, "backward": {"rev-vdW-DF2_zero_point_change_to_the_top_eV": -0.02, "rev-vdW-DF2_prefactor_over_the_top_at_300_°C_per_s": "4.2e+13", "log10_rate_constant_per_s": {"rev-vdW-DF2": [9.4, 10.2, 10.8], "r²SCAN+rVV10": [9.8, 10.5, 11.0], "optB88-vdW": [10.5, 11.1, 11.6], "RPBE": [8.5, 9.1, 9.5], "range": [2.0, 2.0, 2.1], "range_without_RPBE": [1.1, 0.9, 0.8]}}, "from_the_gas": {"about": "Of an ideal gas that is trapped at every collision, and then either leaves or takes this step, on 15 sites a nm².", "collisions_per_site_and_s_at_10_Pa": [5800.0, 5300.0, 4900.0], "log10_chance_per_collision": {"rev-vdW-DF2": [0.0, 0.0, 0.0], "r²SCAN+rVV10": [0.0, 0.0, 0.0], "optB88-vdW": [0.0, 0.0, 0.0], "RPBE": [-7.4, -7.4, -7.3], "range": [7.4, 7.4, 7.3], "range_without_RPBE": [0.0, 0.0, 0.0]}}}, "in_rev-vdW-DF2": {"apart": {"Zn(C2H5)(acac)*": "Zn to 3 Ir; C to 1 Ir (×3); O to 1 Ir", "Zn(C2H5)*": "Zn to 3 Ir", "acac*": "O to 1 Ir (×2); C to 1 Ir (×2)"}, "along_the_path": {"before": {"eV_against_the_top_on_the_structures_mesh": -0.06, "parting_Zn1–O22_Å": 2.22, "bonded": "Zn to 3 Ir; O to 1 Ir; C to 1 Ir"}, "top": {"eV_against_the_top_on_the_structures_mesh": 0.0, "parting_Zn1–O22_Å": 2.32, "bonded": "Zn to 3 Ir; O to 1 Ir; C to 1 Ir"}, "after": {"eV_against_the_top_on_the_structures_mesh": -0.19, "parting_Zn1–O22_Å": 3.45, "bonded": "Zn to 3 Ir; O to 1 Ir (×2); C to 1 Ir"}}, "at_the_top": {"bonds_to_the_slab_Å": {"Zn1–Ir(s)": [2.62, 2.64, 2.86], "O14–Ir(s)": [2.13], "C15–Ir(s)": [2.17]}, "own_bonds_Å": {"Zn1–C2": 1.97, "C2–C5": 1.52, "C9–C13": 1.5, "C13–O14": 1.26, "C13–C15": 1.48, "C15–C17": 1.49, "C17–C18": 1.5, "C17–O22": 1.25}, "bader_charge_e": 0.11, "bader_charges_e": {"Zn1": 0.7, "C2": -0.25, "C5": 0.03, "C9": 0.0, "C13": 0.84, "O14": -1.07, "C15": -0.12, "C17": 0.86, "C18": -0.0, "O22": -1.15}, "work_function_eV": {"clean": 5.75, "with_it": 4.71}, "d_band_centre_of_the_bonded_atoms_when_clean_eV": -2.13, "largest_move_of_a_slab_atom_Å": 0.12, "wavenumbers_cm-1": "71i 34 47 52 57 65 70 80 93 105 112 132 144 165 200 211 227 234 263 369 453 466 494 543 589 604 652 818 875 884 916 944 964 977 991 998 1028 1101 1137 1186 1203 1291 1330 1332 1359 1391 1397 1400 1412 1416 1436 1440 1493 1532 2907 2919 2931 2939 2960 2974 2991 2995 2995 3003 3044 3062", "structure_Å": "Zn1 0.00 0.00 2.19; C2 0.67 -0.50 3.97; H3 -0.07 -1.20 4.39; H4 0.65 0.42 4.58; C5 2.06 -1.11 3.90; H6 2.42 -1.42 4.90; H7 2.80 -0.41 3.49; H8 2.08 -2.01 3.26; C9 -4.79 -1.14 3.92; H10 -4.43 -2.13 4.22; H11 -5.86 -1.20 3.65; H12 -4.71 -0.42 4.75; C13 -4.04 -0.65 2.72; O14 -3.23 -1.44 2.17; C15 -4.25 0.74 2.27; H16 -5.19 1.14 2.70; C17 -3.11 1.62 2.67; C18 -3.43 2.92 3.34; H19 -2.62 3.64 3.19; H20 -3.51 2.72 4.43; H21 -4.39 3.33 3.00; O22 -1.91 1.27 2.55; Ir(s) -0.23 -1.44 0.01; Ir(s) -1.59 0.98 0.02; Ir(s) 1.15 0.98 0.02; Ir(s) -2.97 -1.42 0.06; Ir(s) -4.35 0.97 0.11"}}, "notes": ["Whatever has over nine atoms other than H is in a wider cell than the rest. Each energy is taken against its own cell's clean slab.", "No barrier was sought between the gas and its adsorbed state."], "run_times": ["a search for a fragment's poses with the learned potential PET-MAD (172 atoms): 1,428 s on 16 vCPUs (AMD EPYC).", "a search for a step's saddles with the learned potential PET-MAD (172 atoms): 2,831 s on 16 vCPUs (AMD EPYC).", "rev-vdW-DF2 search for a saddle and its ends in our DFT code, with the learned potential PET-MAD choosing the steps, 2 runs (172 atoms): 2,468 to 7,265 s each on 16 vCPUs (AMD EPYC, Intel Xeon).", "rev-vdW-DF2 relaxation of a slab in our DFT code (150 atoms): 177 s on 16 vCPUs (AMD EPYC).", "a run of our DFT code that needed more memory, 2 runs (150 to 172 atoms): 260 to 298 s each on 16 vCPUs (AMD EPYC).", "rev-vdW-DF2 single point on a slab in our DFT code, with a search for lower electronic states, 2 runs (150 to 172 atoms): 962 to 1,112 s each on 32 vCPUs (AMD EPYC).", "r²SCAN+rVV10 single point on a slab in our DFT code, with a search for lower electronic states, 2 runs (150 to 172 atoms): 475 to 1,018 s each on 16 vCPUs (AMD EPYC).", "optB88-vdW single point on a slab in our DFT code, with a search for lower electronic states, 2 runs (150 to 172 atoms): 189 to 529 s each on 16 vCPUs (AMD EPYC, Intel Xeon).", "RPBE single point on a slab in our DFT code, with a search for lower electronic states, 2 runs (150 to 172 atoms): 123 to 272 s each on 16 vCPUs (AMD EPYC, Intel Xeon).", "rev-vdW-DF2 single point on a slab in our DFT code, with a search for lower electronic states (150 atoms): 111 s on 16 vCPUs (AMD EPYC).", "searches for saddles and their ends with a learned potential, and not DFT (172 atoms): 38 s on one shared H100.", "rev-vdW-DF2 force constants of an adsorbate by finite differences in our DFT code, 4 runs (172 atoms): 1,915 to 2,892 s each on 16 vCPUs (AMD EPYC, Intel Xeon)."]}